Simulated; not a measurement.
{"formula": "Rb2PbO3", "space_group": "Pnma", "property": "point defect", "of": {"defect": "Pb on Rb's site"}, "method": {"name": "r²SCAN supercell at one k-point, searched from several starting structures in PBEsol, corrected for its size, and set against HSE06's band edges", "program": "VASP 6.6.1, with our DFT code for the band edges and the permittivity, and pydefect 0.10.1 for the correction"}, "notes": ["Charges from +3 to −1 were calculated, in a supercell of 48 atoms whose images lie 9.6 Å apart. There, at one mean-value k-point, away from Γ, VASP relaxed 18 defect structures with PBEsol, and then, with r²SCAN, the best at each charge that the defect held. A relaxation stops, often at its first step in the second functional, once it is predicted to gain under 4 meV more in the first or 8 meV in the second, and that gain is counted. One that runs out of steps may have up to 50 meV left. The size correction (after Kumagai and Oba) uses a static permittivity of 7.5 to 12.8 by axis.", "Only the nearest neighbours are listed, so longer bonds may be left out.", "The remaining notes are on the crystal's structure and ground state.", "The gap in r²SCAN is typically 20 to 30% too narrow, by our tests."], "caution": "Some of these results are doubtful; see the notes after them.", "structure": {"cell": {"a": 6.061, "b": 10.911, "c": 7.392}, "sites": [["Rb", "8d", 0.2346, 0.087, 0.1076], ["Pb", "4c", 0.2657, 0.25, 0.6571], ["O", "4c", 0.3376, 0.25, 0.3885], ["O", "8d", 0.0068, 0.1201, 0.7289]], "relaxed_in": "r²SCAN", "starting_structure": "a measured one from the Crystallography Open Database"}, "values": {"stable_charges": null, "transition_levels": null, "formation_energy_with_fermi_level_at_valence_band_top_eV": null, "formation_energy_with_fermi_level_in_mid_gap_eV": null}, "ground_state": {"method": "r²SCAN", "program": "our DFT code", "energy_above_hull_meV_per_atom": 0, "magnetic_order": "none"}, "notes_on_the_results": {"notes": ["The band edges are HSE06's, by our DFT code, 2.7 eV apart. Aligned by the mean electrostatic potential, HSE06's valence-band top lies 0.64 eV below r²SCAN's, and its conduction-band bottom 0.24 eV above r²SCAN's, whose gap is 1.85 eV with the supercell's settings. These values leave out spin–orbit coupling, which hardly changes the ground state's gap. Unless it is said below, a deep level stays put while those edges move, so its depth changes by that edge's shift.", "The defect's levels aren't settled, since at a charge of +3 the whole cell rearranged. Started from the same rearrangement, the perfect supercell gains nothing that matters in PBEsol, so the rearrangement is the defect's own, and reaches too far for this cell.", "The study goes on without counting those runs of the defect, so none of the numbers below is settled. That leaves no calculated state at a charge of +3, though one there may be stable. It may lie far lower, so any formation energy below may be far too high, and any charge beyond those that were calculated is a guess. As the Fermi level rises through the gap, the defect's charge goes from +2 to +1, then −1. (+2/+1) lies 0.61 eV above the valence-band top and 2.13 eV below the conduction-band bottom. (+1/−1) isn't settled: at a charge of 0, the search for a trapped electron found only one that has at most a quarter of its orbital on any one atom, and whose depth this method can't give. Such a carrier can still be a small polaron that one atom shares with its neighbours. By r²SCAN or r²SCAN+rVV10, with the self-interaction taken out, most that we examined had over two thirds of their orbital on seven atoms. The charge of −1 may not be stable at all, since the state at a charge of 0 may lie lower. But one of the defect's orbitals is on the border between those that move with their band edge and those that don't, which leaves its level (+2/+1) unsettled.", "At a charge of +2, with one unpaired electron and 74% of the atoms' spin on five O and one Pb, it has 5 O at 2.25 to 2.56 Å, where Rb had 6 O at 2.80 to 3.14 Å (of which 1 O is now 3.62 Å away), and lies 0.4 Å off the site, and one O atom has moved 1.0 Å towards the defect's site. At a charge of +1, it has 5 O at 2.28 to 2.90 Å, where Rb had 6 O at 2.80 to 3.14 Å (of which 1 O is now 3.50 Å away), and lies 0.4 Å off the site. At a charge of −1, it has 6 O at 2.11 to 3.28 Å, where Rb had 6 O at 2.80 to 3.14 Å, and one O atom has moved 0.9 Å towards the defect's site.", "Formation energy, not settled: 0.51 eV with the Fermi level in mid-gap (−1.46 eV at the valence-band top and 1.44 eV at the conduction-band bottom), under the conditions of growth that favour the defect most, with chemical potentials, counted from the elements at 0 K, of −1.67 eV for Pb and −1.56 eV for Rb, in equilibrium with O₂ gas at 1000 K and 1 bar and solid Rb₂Pb₂O₃ from the Materials Project. Under the conditions that favour it least, it costs 0.15 eV more. Where the energy is below zero, the defect would form until it had moved the Fermi level.", "At a charge of +2 the defect can capture an electron from the conduction-band bottom, which frees 2.13 eV. Its luminescence isn't settled, since its level (+2/+1) turns on whether one of its orbitals moves with a band edge, which is in doubt, so these numbers are only for information. The atoms then move, by 4.9 amu^½ Å in mass-weighted distance, and give 0.63 eV to phonons, so the emission peaks at 1.50 eV. Of that relaxation, 0.20 eV is the correction for the cell's size, mostly for the ions' polarisation beyond it. The motion and its forces are only those within the cell. By the forces that set off that motion, the phonons' mean energy is 35 meV, and so the Huang–Rhys factor is 18. That makes the band 0.35 eV wide at half its height in the cold, and 0.46 eV at 300 K. The two states' parabolas cross 0.88 eV up, which is the classical barrier to capture without light. Any error in HSE06's gap passes into these energies.", "At a charge of +3 at least one starting structure didn't settle, or rearranged the whole cell, and is left out.", "These further numbers aren't settled. A state at a charge of +3 isn't counted, since the whole cell rearranged. A state at a charge of 0 isn't counted, since a carrier might trap itself more deeply. If they are counted, then by r²SCAN's own states, at +3, +2, +1, 0 and −1, (+3/+1) lies 0.82 eV above the valence-band top, (+1/−1) lies 0.22 eV below the conduction-band bottom and the metastable (+1/0) lies 0.22 eV below the conduction-band bottom. At a charge of 0 the search for a trapped electron found one that is bound by 0.75 eV, but only 22% of it lies on its leading atom. The distortion that traps the electron costs 0.96 eV, so that its light would peak at 1.03 eV."], "on_the_method": {"known_error": "This sort of defect wasn't checked systematically, but donors' levels deeper than 0.1 eV were 0.4 eV from measured ones on average, and anion vacancies' 0.6 eV; formation energies were 0.5 eV off for Schottky and Frenkel pairs, nearly all in halides, and a like calculation of neutral oxygen vacancies was 0.8 eV off."}}, "run_times": {"this_property": ["Our DFT code, r²SCAN single point (24 atoms, 24 k-points): 15 s on 4 vCPUs (Intel Xeon).", "Our DFT code, HSE06 single point with band energies (24 atoms, 24 k-points, bands at 1 k-point): 97 s on 16 vCPUs (AMD EPYC).", "Our DFT code, r²SCAN single point with band energies (24 atoms, 54 k-points, bands at 4 k-points): 31 s on 4 vCPUs (Intel Xeon).", "Our DFT code, r²SCAN DFPT Γ-point phonons, permittivity and Born charges with their ground state (24 atoms, 36 k-points, further k-points of its own for the field's response): 3.9 min on 16 vCPUs (Intel Xeon).", "pydefect, finite-size charge corrections, 27 runs: 2 to 5 s each on 4 vCPUs, summing to 96 s.", "Its runs, timed or not, include those on the perfect crystal, and any on an element, but not those behind its hull of competing phases."]}}